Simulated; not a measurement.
{"material": "amorphous SiO₂/largely crystalline HfO₂ with an oxide layer of 50% Ag and 50% Dy", "family": "dipole layers between amorphous silica and largely crystalline hafnia", "design": {"dopant": "Ag", "codopant": "Dy", "share": 50}, "added_cations_1e14_per_cm2": {"Ag": 3.63, "Dy": 3.63}, "method": "Learned potentials made this structure. NEP89 quenched the two films, and PET-MAD relaxed them, and then, with every mass set to 25 u, melted the middle of the stack at 5000 K, held it at 3200 K for 4.5 ps, cooled it to 1400 K in 9 ps and then to 100 K, and relaxed it. r²SCAN in our DFT code at 500 eV (PAW, Γ point, dipole correction) then relaxed it for up to 12 steps, towards 0.12 eV/Å. Atoms tagged 0 stayed where the potentials put them, and those tagged 2 moved as one body. The undoped stacks' and crystalline oxides' values were calculated beforehand in our DFT code, with the same PAW files. A threshold shift is the vacuum step of a blank, which is the same stack with a layer of HfO₂, less this stack's. The learned potential is poor for open 4f shells, so it melted Y in place of Dy, and only the DFT relaxation tells the two apart. There Dy is trivalent, with its 4f electrons held in the core, so their levels are left out of the gap.", "check_against_measurements": "This method missed its check: for six elements, differences between mean shifts were 0.32 V off, where 0.25 was allowed and predicting no change gives 0.44. That supports a large change's direction, and not its size. The other quantities are unchecked. No measured shift was compared for Ag. Measured with Dy alone, in other stacks: about −0.25 V from a 1 nm cap, of which an unknown share reached the interface (Van Elshocht et al., Journal of Vacuum Science and Technology B 27, 209, 2009).", "limits": "There is no silicon channel, gate metal or fixed charge, and the layer was put at the interface by hand. The potentials have no explicit long-range electrostatics. PET-MAD's energies favour large dipoles more than r²SCAN's do, so it probably exaggerates differences between layers. The slab's free faces can set its gap. The melt's height is fixed by an assumed volume for each oxide, which the added thickness mostly repeats.", "note": "This is one small glass. Its step scatters from glass to glass by 0.6 to 1.2 V, depending on the layer, so only the mean of many is a prediction. A state's shares are as our DFT code divides it among the atoms, and another division would give other shares.", "caution": "Some of these results are doubtful; see the notes after them.", "zero_of_the_shifts": "The blank only adds HfO₂ to HfO₂, which should shift nothing, yet its vacuum step lies 0.26 ± 0.05 V from that of the stack with no layer, for an unknown cause. So the zero of these shifts is unsure by about that much, and those from the blank were mostly more negative than the measured ones.", "threshold_shift_of_all_cells_V": {"mean": -0.834, "standard_error": 0.084, "cells": 120, "mean_from_the_stack_with_no_layer": -0.566}, "r2SCAN": {"vacuum_step_hafnia_less_silica_eV": -0.472, "slab_gap_eV": 2.915, "highest_filled_state_shares": {"O": 0.61, "Si": 0.02, "Hf": 0.0, "Dy": 0.0, "Ag": 0.37}, "lowest_empty_state_shares": {"O": 0.44, "Si": 0.05, "Hf": 0.01, "Dy": 0.03, "Ag": 0.47}, "threshold_shift_V": -1.053, "largest_force_left_eV_per_angstrom": 0.109, "dopants": {"Ag": {"effective_coordination_number": 3.12, "oxygen_bond_angstrom": 2.322, "share_of_its_oxygens_on_Si": 0.82, "share_of_its_oxygens_on_Hf": 0.27}, "Dy": {"effective_coordination_number": 5.26, "oxygen_bond_angstrom": 2.251, "share_of_its_oxygens_on_Si": 0.6, "share_of_its_oxygens_on_Hf": 0.5}}, "Si_O_Si_bridges": 40, "oxygens_on_one_Si": 17, "O_O_bonds": 0}, "structure_from_the_learned_potentials": {"cell_angstrom": [10.5, 10.5, 29.0], "elements": "O Si Si O O O Si O O O O Si O Si Si O Si Si O O O Si Si O O O O O O O O O Si O O O Si Si O O O Si O O O O Si O Si O Si O O O O Si O O Si Si O O Si Si O O Si O Si O O O Hf O O Hf O O Hf O O O Hf Hf Hf O O Hf O O Hf O O Hf O O O Hf O O O O O O Hf Hf O O O O O O O O O O O Hf Hf O O O O O O Hf Hf O O Hf O O Hf Hf Hf O O O O Hf O Hf Hf Hf Dy Ag O O Ag O Dy Dy O Ag Ag O O Dy O O", "tags": "1101111001111010111110111011011110010100000000110000011001111100100100001221221122211221221112221111111221112112122212211121221222112222211112211111111111111111", "positions_angstrom": [[1.38, 2.49, 9.858], [1.649, 8.111, 9.612], [0.545, 3.571, 9.001], [0.113, 3.058, 12.145], [0.003, 4.656, 10.029], [8.17, 3.995, 12.532], [4.804, 3.899, 14.122], [4.433, 6.752, 5.414], [5.133, 9.379, 5.91], [8.706, 9.184, 10.638], [4.78, 5.405, 9.638], [10.033, 6.092, 10.584], [8.086, 10.262, 13.446], [8.955, 9.348, 7.051], [8.528, 8.285, 16.422], [5.259, 4.156, 5.47], [3.108, 9.868, 14.859], [9.584, 10.056, 14.097], [0.318, 9.928, 17.758], [4.999, 1.336, 10.503], [6.867, 6.388, 12.112], [8.358, 6.497, 8.304], [1.578, 9.852, 12.242], [5.629, 4.017, 12.684], [3.233, 3.741, 13.801], [4.256, 7.725, 7.852], [8.63, 6.429, 9.883], [9.967, 5.822, 12.164], [6.817, 6.023, 8.228], [5.264, 2.674, 15.1], [0.121, 9.558, 12.889], [9.551, 8.873, 15.2], [5.829, 0.244, 9.677], [9.848, 2.943, 8.027], [9.446, 10.3, 8.265], [7.174, 7.952, 15.392], [4.066, 5.213, 5.848], [0.55, 1.86, 11.13], [5.896, 3.523, 7.88], [5.955, 1.586, 5.955], [10.474, 4.151, 5.737], [6.244, 3.152, 6.334], [1.408, 8.662, 8.088], [2.59, 8.597, 5.847], [10.284, 9.016, 6.125], [8.441, 7.936, 7.624], [6.848, 4.819, 11.914], [9.822, 1.063, 10.558], [6.064, 0.06, 6.568], [7.864, 3.404, 6.148], [1.165, 8.214, 6.555], [2.559, 4.74, 5.4], [1.379, 4.453, 7.904], [7.419, 0.797, 9.652], [1.586, 1.023, 12.057], [1.242, 4.994, 6.352], [0.971, 6.608, 6.383], [2.691, 6.856, 9.594], [9.724, 4.339, 12.801], [8.837, 0.004, 9.772], [5.849, 9.345, 10.494], [6.865, 4.261, 10.329], [9.262, 3.897, 6.812], [3.867, 6.323, 8.641], [1.9, 9.265, 10.745], [5.434, 0.229, 8.068], [4.122, 8.143, 6.253], [0.374, 7.365, 10.207], [6.134, 4.733, 8.942], [9.126, 5.378, 7.454], [7.634, 10.082, 6.411], [3.843, 5.244, 7.447], [6.571, 6.033, 16.157], [5.563, 7.536, 21.783], [5.562, 10.259, 21.589], [0.446, 1.279, 16.777], [9.062, 7.535, 21.781], [7.314, 5.049, 23.544], [1.311, 8.114, 17.34], [7.157, 6.473, 20.007], [9.065, 10.259, 21.59], [0.312, 2.608, 23.594], [9.062, 3.756, 23.171], [9.226, 3.187, 19.471], [5.53, 4.093, 19.534], [3.812, 5.05, 23.544], [9.06, 2.285, 21.781], [5.847, 9.208, 16.653], [3.812, 7.858, 23.596], [7.312, 2.608, 23.6], [9.073, 10.383, 19.092], [0.178, 0.852, 19.99], [7.563, 7.258, 17.625], [9.064, 9.005, 23.173], [0.313, 7.858, 23.596], [0.313, 10.3, 23.547], [4.707, 9.629, 15.01], [1.972, 5.036, 19.412], [5.871, 9.078, 18.877], [1.056, 3.101, 16.21], [4.934, 7.487, 17.026], [2.261, 8.797, 15.773], [2.429, 8.703, 18.83], [0.311, 5.05, 23.544], [2.063, 3.755, 23.171], [8.983, 6.648, 19.14], [0.668, 3.618, 19.635], [5.873, 5.264, 17.97], [7.312, 10.298, 23.546], [4.94, 0.345, 17.36], [8.146, 5.152, 15.62], [9.064, 5.009, 21.587], [9.265, 8.554, 19.417], [2.063, 10.258, 21.589], [5.563, 5.01, 21.588], [5.563, 2.285, 21.784], [7.377, 3.623, 19.985], [5.563, 3.756, 23.171], [7.312, 6.421, 22.071], [9.189, 4.776, 18.262], [7.981, 9.72, 17.137], [0.381, 6.38, 19.924], [2.063, 2.284, 21.782], [5.056, 5.299, 14.958], [3.813, 2.609, 23.597], [3.812, 1.169, 22.072], [5.516, 7.137, 18.985], [7.313, 7.857, 23.598], [2.062, 5.009, 21.588], [2.063, 9.005, 23.172], [9.385, 1.828, 17.914], [5.559, 2.384, 18.549], [0.312, 6.42, 22.07], [5.563, 9.006, 23.173], [0.311, 1.17, 22.071], [2.062, 7.536, 21.78], [3.812, 10.299, 23.548], [3.728, 0.876, 20.0], [3.955, 6.241, 19.903], [1.969, 0.014, 19.427], [2.139, 1.266, 17.883], [7.312, 1.17, 22.073], [3.812, 6.421, 22.07], [5.57, 0.511, 19.328], [10.18, 4.991, 16.326], [3.89, 3.133, 10.188], [1.617, 6.022, 17.486], [2.752, 9.528, 13.275], [3.291, 5.709, 16.197], [10.252, 0.895, 14.81], [1.494, 2.597, 14.1], [7.18, 8.568, 11.946], [3.486, 3.87, 18.722], [6.815, 1.841, 11.858], [6.633, 1.094, 14.474], [7.48, 0.882, 19.9], [10.424, 4.317, 14.217], [3.905, 2.294, 17.056], [2.592, 0.895, 15.2], [9.843, 7.312, 17.033]]}, "structure_after_r2SCAN": {"cell_angstrom": [10.5, 10.5, 29.0], "elements": "O Si Si O O O Si O O O O Si O Si Si O Si Si O O O Si Si O O O O O O O O O Si O O O Si Si O O O Si O O O O Si O Si O Si O O O O Si O O Si Si O O Si Si O O Si O Si O O O Hf O O Hf O O Hf O O O Hf Hf Hf O O Hf O O Hf O O Hf O O O Hf O O O O O O Hf Hf O O O O O O O O O O O Hf Hf O O O O O O Hf Hf O O Hf O O Hf Hf Hf O O O O Hf O Hf Hf Hf Dy Ag O O Ag O Dy Dy O Ag Ag O O Dy O O", "tags": "1101111001111010111110111011011110010100000000110000011001111100100100001221221122211221221112221111111221112112122212211121221222112222211112211111111111111111", "positions_angstrom": [[1.346, 2.422, 9.799], [1.654, 8.085, 9.581], [0.545, 3.571, 9.001], [0.177, 2.985, 12.086], [0.055, 4.661, 10.046], [8.292, 3.957, 12.44], [4.844, 3.693, 13.955], [4.433, 6.752, 5.414], [5.133, 9.379, 5.91], [8.628, 9.113, 10.578], [4.806, 5.437, 9.636], [10.059, 6.096, 10.586], [8.142, 10.094, 13.372], [8.955, 9.348, 7.051], [8.592, 7.99, 16.23], [5.259, 4.156, 5.47], [3.22, 9.684, 14.696], [9.653, 9.861, 13.979], [0.363, 9.643, 17.528], [5.058, 1.445, 10.478], [6.904, 6.318, 12.088], [8.358, 6.497, 8.304], [1.634, 9.766, 12.146], [5.779, 3.878, 12.608], [3.332, 3.506, 13.404], [4.256, 7.725, 7.852], [8.653, 6.396, 9.879], [10.049, 5.811, 12.167], [6.817, 6.023, 8.228], [5.242, 2.455, 14.933], [0.186, 9.399, 12.763], [9.624, 8.649, 15.048], [5.807, 0.288, 9.68], [9.848, 2.943, 8.027], [9.446, 10.3, 8.265], [7.258, 7.649, 15.2], [4.066, 5.213, 5.848], [0.559, 1.777, 11.07], [5.896, 3.523, 7.88], [5.955, 1.586, 5.955], [10.474, 4.151, 5.737], [6.244, 3.152, 6.334], [1.408, 8.662, 8.088], [2.59, 8.597, 5.847], [10.284, 9.016, 6.125], [8.441, 7.936, 7.624], [6.95, 4.757, 11.855], [9.796, 0.97, 10.597], [6.064, 0.06, 6.568], [7.864, 3.404, 6.148], [1.165, 8.214, 6.555], [2.559, 4.74, 5.4], [1.379, 4.453, 7.904], [7.42, 0.782, 9.621], [1.597, 0.939, 12.005], [1.242, 4.994, 6.352], [0.971, 6.608, 6.383], [2.662, 6.81, 9.571], [9.84, 4.296, 12.743], [8.809, -0.044, 9.761], [5.793, 9.392, 10.505], [6.918, 4.228, 10.278], [9.262, 3.897, 6.812], [3.867, 6.323, 8.641], [1.969, 9.265, 10.639], [5.434, 0.229, 8.068], [4.122, 8.143, 6.253], [0.371, 7.389, 10.211], [6.134, 4.733, 8.942], [9.126, 5.378, 7.454], [7.634, 10.082, 6.411], [3.843, 5.244, 7.447], [6.648, 5.725, 15.983], [5.594, 7.146, 21.59], [5.592, 9.869, 21.396], [0.498, 1.036, 16.654], [9.093, 7.145, 21.588], [7.345, 4.659, 23.351], [1.345, 7.86, 17.085], [7.19, 6.153, 19.817], [9.096, 9.869, 21.396], [0.342, 2.218, 23.401], [9.093, 3.366, 22.978], [9.256, 2.882, 19.33], [5.576, 3.768, 19.341], [3.842, 4.66, 23.351], [9.091, 1.895, 21.588], [5.912, 8.902, 16.472], [3.842, 7.468, 23.403], [7.343, 2.218, 23.406], [9.104, 10.06, 18.894], [0.216, 0.501, 19.795], [7.632, 6.952, 17.435], [9.094, 8.615, 22.98], [0.344, 7.468, 23.402], [0.344, 9.91, 23.353], [4.819, 9.391, 14.806], [2.017, 4.709, 19.222], [5.934, 8.75, 18.683], [1.132, 2.849, 16.086], [4.997, 7.188, 16.835], [2.371, 8.603, 15.592], [2.446, 8.358, 18.609], [0.342, 4.66, 23.351], [2.094, 3.365, 22.977], [9.022, 6.351, 18.994], [0.708, 3.29, 19.406], [5.929, 4.957, 17.776], [7.343, 9.908, 23.353], [4.994, 0.027, 17.173], [8.197, 4.806, 15.444], [9.095, 4.619, 21.393], [9.442, 8.234, 19.177], [2.094, 9.868, 21.396], [5.594, 4.62, 21.395], [5.594, 1.895, 21.59], [7.395, 3.295, 19.82], [5.594, 3.366, 22.978], [7.343, 6.031, 21.877], [9.184, 4.475, 18.133], [8.035, 9.411, 16.973], [0.405, 6.005, 19.758], [2.094, 1.894, 21.588], [5.044, 5.067, 14.823], [3.843, 2.219, 23.404], [3.843, 0.779, 21.879], [5.545, 6.815, 18.8], [7.344, 7.467, 23.405], [2.092, 4.619, 21.394], [2.093, 8.615, 22.978], [9.412, 1.526, 17.76], [5.584, 2.052, 18.388], [0.342, 6.03, 21.877], [5.594, 8.616, 22.98], [0.342, 0.78, 21.878], [2.093, 7.146, 21.586], [3.843, 9.909, 23.354], [3.757, 0.5, 19.809], [3.995, 5.889, 19.711], [2.001, -0.339, 19.242], [2.192, 0.945, 17.726], [7.342, 0.78, 21.879], [3.843, 6.031, 21.877], [5.601, 0.177, 19.143], [10.235, 4.715, 16.238], [3.821, 3.137, 11.007], [1.632, 5.754, 17.327], [2.837, 9.394, 13.118], [3.335, 5.436, 16.097], [10.336, 0.691, 14.683], [1.565, 2.424, 13.983], [7.113, 8.511, 11.912], [3.514, 3.568, 18.484], [6.987, 1.782, 11.797], [6.65, 0.903, 14.355], [7.513, 0.529, 19.713], [10.599, 4.224, 14.128], [3.936, 1.981, 16.896], [2.729, 0.713, 15.045], [9.899, 7.002, 16.793]]}, "notes_on_the_results": {"known_limit": "Where our DFT code holds a lanthanide's 4f shell in the core, it uses pslibrary's PAW files with an added f projector. That projector was set by agreement with VASP, so a repeat in VASP isn't wholly independent. "}, "run_times": ["melt and quench of 2 cells with the learned potential PET-MAD, 64 runs (160 atoms): 2,062 to 4,887 s each on 4 vCPUs (AMD EPYC, Intel Xeon).", "r²SCAN relaxation in our DFT code, 120 runs (160 atoms): 135 to 909 s each on 16 vCPUs (AMD EPYC, Intel Xeon).", "HSE06 single point in our DFT code, 3 runs (160 atoms): 547 to 818 s each on 16 vCPUs (AMD EPYC)."]}